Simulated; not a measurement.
{"material": "amorphous Al₂Si₂O₇ on GaN", "family": "amorphous insulators on GaN and silicon carbide", "design": {"channel": "GaN", "host": "Si", "guest": "Al", "share": 0.5, "nitrogen": 0}, "what": "one periodic stack of amorphous Al₂Si₂O₇ and GaN(0001), with two interfaces", "formula": "Al22Ga120H18N120O86Si22", "method": "Quenched from the melt with the learned potential PET-MAD, and partly relaxed in r²SCAN with the channel's inner planes held. The barriers use this stack's line-up, HSE06 edges for the channel, and dielectric-dependent PBE0 edges for the vibrating glass. The channel is two mirrored halves, whose backs are capped with hydrogen and face each other across a gap.", "check_against_measurements": {"summary": "Barriers for holes were compared with 18 photoemission values from three groups, mostly of simple oxides on GaN. A change of insulator within one group's values was 0.63 eV off, against 1.03 eV for predicting no change, but among the metal oxides alone it was hardly better than predicting no change. Barriers for electrons failed the same check (1.6 eV off, no better than no change), and oxynitrides, the interface's own dipole and the other properties are unchecked.", "properties": {"barrier for holes": {"bar": "missed, with an error in a change of 0.63 eV, where 0.5 was allowed and predicting no change gives 1.03", "least_change_taken_as_resolved": "0.65 eV"}}, "failed": {"barrier for electrons": "an error in a change of 1.63 eV, against a bar of 0.50 and 1.60 for predicting no change"}}, "known_limit": "Against 12 measured cases on GaN and SiC, ten of this method's conduction edges were within about 0.8 eV, as often high as low. MgO's was about 3 eV too low, and that of an oxide of Al and Ti 1.5 eV too high. So a change in the barrier for electrons between insulators was no better than predicting none.", "caveats": ["By our own rule, a cell is partly crystallised if its cations' strongest Bragg peak is over half a perfect crystal's. Glassy ones have 0.15 to 0.4 of it, and some lie between.", "The hybrid's gaps of these glasses can miss those of real films by about 2 eV either way. Silica's is 9.9 eV against a measured 8.9 (Afanas'ev and Stesmans, 2000), and MgO's barriers on GaN are 2.3 eV for holes and 0.1 for electrons, against a measured 1.2 and 2.8 (Supardan and colleagues, 2019)."], "against_photoemission": "This very pair wasn't compared. In the check's Al₂O₃ on GaN, the insulator's conduction edge over the channel's valence edge is 0.13 eV above the median of 3 series of measurements (whose values span 0.8 eV), and the barrier for holes is within 0.1 eV of the median of 2 series of measurements (whose values span 0.8 eV). In the check's Al₀.₆₄Ti₀.₃₆O₁.₆₈ on GaN, the insulator's conduction edge over the channel's valence edge is 1.55 eV above one group's measured value, and the barrier for holes is 0.66 eV above one group's measured value. In the check's SiO₂ on GaN, the barrier for holes is within 0.1 eV of the median of 2 series of measurements (whose values span 1.2 eV). This design may miss by another amount.", "quench_ps": 13.8, "partly_crystallised": false, "strongest_bragg_peak_of_the_cations": 0.222, "barriers_ev": {"electrons": 3.82, "holes": 1.581}, "r2scan_gap_at_one_k_point_ev": 1.466, "largest_force_left_ev_angstrom": 0.106, "structure_from_learned_potential": {"lattice_angstrom": [[9.567, 5.524, 0.0], [-9.567, 5.524, 0.0], [0.0, 0.0, 46.114]], "sites_fractional": [["Ga", 0.0059, 0.512, 0.6068], ["Ga", 0.1805, 0.8608, 0.6089], ["Ga", 0.9977, 0.002, 0.6109], ["Ga", 0.1732, 0.3445, 0.6063], ["Ga", 0.3451, 0.691, 0.6067], ["Ga", 0.3287, 0.1726, 0.6104], ["Ga", 0.5049, 0.4871, 0.6104], ["Ga", 0.6739, 0.8356, 0.6044], ["Ga", 0.4981, 0.9952, 0.6071], ["Ga", 0.6647, 0.3489, 0.6081], ["Ga", 0.8287, 0.6617, 0.6133], ["Ga", 0.8389, 0.1752, 0.6097], ["N", 0.172, 0.6822, 0.5955], ["N", 0.3437, 0.0127, 0.593], ["N", 0.1616, 0.1701, 0.5952], ["N", 0.3426, 0.5161, 0.5963], ["N", 0.5127, 0.8419, 0.5912], ["N", 0.4959, 0.3255, 0.5918], ["N", 0.6681, 0.6622, 0.5949], ["N", 0.8415, 0.0126, 0.5943], ["N", 0.6681, 0.1738, 0.5986], ["N", 0.8384, 0.5059, 0.5945], ["N", 0.9989, 0.8345, 0.5973], ["N", 0.0029, 0.3421, 0.5948], ["Ga", 0.1674, 0.6691, 0.5522], ["Ga", 0.3345, 0.0021, 0.5516], ["Ga", 0.1661, 0.166, 0.5527], ["Ga", 0.3364, 0.503, 0.5529], ["Ga", 0.5015, 0.8343, 0.5502], ["Ga", 0.4987, 0.3318, 0.5512], ["Ga", 0.6669, 0.6643, 0.5527], ["Ga", 0.8358, 0.0026, 0.5521], ["Ga", 0.6668, 0.168, 0.5532], ["Ga", 0.8336, 0.5015, 0.5522], ["Ga", 0.9989, 0.8327, 0.5536], ["Ga", 0.0, 0.3339, 0.5521], ["N", 0.0, 0.5, 0.5382], ["N", 0.1667, 0.8333, 0.5382], ["N", 0.0, 0.0, 0.5382], ["N", 0.1667, 0.3333, 0.5382], ["N", 0.3333, 0.6667, 0.5382], ["N", 0.3333, 0.1667, 0.5382], ["N", 0.5, 0.5, 0.5382], ["N", 0.6667, 0.8333, 0.5382], ["N", 0.5, 0.0, 0.5382], ["N", 0.6667, 0.3333, 0.5382], ["N", 0.8333, 0.6667, 0.5382], ["N", 0.8333, 0.1667, 0.5382], ["Ga", 0.0, 0.5, 0.4958], ["Ga", 0.1667, 0.8333, 0.4958], ["Ga", 0.0, 0.0, 0.4958], ["Ga", 0.1667, 0.3333, 0.4958], ["Ga", 0.3333, 0.6667, 0.4958], ["Ga", 0.3333, 0.1667, 0.4958], ["Ga", 0.5, 0.5, 0.4958], ["Ga", 0.6667, 0.8333, 0.4958], ["Ga", 0.5, 0.0, 0.4958], ["Ga", 0.6667, 0.3333, 0.4958], ["Ga", 0.8333, 0.6667, 0.4958], ["Ga", 0.8333, 0.1667, 0.4958], ["N", 0.1667, 0.6667, 0.4819], ["N", 0.3333, 1.0, 0.4819], ["N", 0.1667, 0.1667, 0.4819], ["N", 0.3333, 0.5, 0.4819], ["N", 0.5, 0.8333, 0.4819], ["N", 0.5, 0.3333, 0.4819], ["N", 0.6667, 0.6667, 0.4819], ["N", 0.8333, 1.0, 0.4819], ["N", 0.6667, 0.1667, 0.4819], ["N", 0.8333, 0.5, 0.4819], ["N", 0.0, 0.8333, 0.4819], ["N", 1.0, 0.3333, 0.4819], ["Ga", 0.1667, 0.6667, 0.4395], ["Ga", 0.3333, 1.0, 0.4395], ["Ga", 0.1667, 0.1667, 0.4395], ["Ga", 0.3333, 0.5, 0.4395], ["Ga", 0.5, 0.8333, 0.4395], ["Ga", 0.5, 0.3333, 0.4395], ["Ga", 0.6667, 0.6667, 0.4395], ["Ga", 0.8333, 1.0, 0.4395], ["Ga", 0.6667, 0.1667, 0.4395], ["Ga", 0.8333, 0.5, 0.4395], ["Ga", 0.0, 0.8333, 0.4395], ["Ga", 1.0, 0.3333, 0.4395], ["N", 0.0, 0.5, 0.4256], ["N", 0.1667, 0.8333, 0.4256], ["N", 0.0, 0.0, 0.4256], ["N", 0.1667, 0.3333, 0.4256], ["N", 0.3333, 0.6667, 0.4256], ["N", 0.3333, 0.1667, 0.4256], ["N", 0.5, 0.5, 0.4256], ["N", 0.6667, 0.8333, 0.4256], ["N", 0.5, 0.0, 0.4256], ["N", 0.6667, 0.3333, 0.4256], ["N", 0.8333, 0.6667, 0.4256], ["N", 0.8333, 0.1667, 0.4256], ["Ga", 0.0, 0.5, 0.3832], ["Ga", 0.1667, 0.8333, 0.3832], ["Ga", 0.0, 0.0, 0.3832], ["Ga", 0.1667, 0.3333, 0.3832], ["Ga", 0.3333, 0.6667, 0.3832], ["Ga", 0.3333, 0.1667, 0.3832], ["Ga", 0.5, 0.5, 0.3832], ["Ga", 0.6667, 0.8333, 0.3832], ["Ga", 0.5, 0.0, 0.3832], ["Ga", 0.6667, 0.3333, 0.3832], ["Ga", 0.8333, 0.6667, 0.3832], ["Ga", 0.8333, 0.1667, 0.3832], ["N", 0.1667, 0.6667, 0.3693], ["N", 0.3333, 1.0, 0.3693], ["N", 0.1667, 0.1667, 0.3693], ["N", 0.3333, 0.5, 0.3693], ["N", 0.5, 0.8333, 0.3693], ["N", 0.5, 0.3333, 0.3693], ["N", 0.6667, 0.6667, 0.3693], ["N", 0.8333, 1.0, 0.3693], ["N", 0.6667, 0.1667, 0.3693], ["N", 0.8333, 0.5, 0.3693], ["N", 0.0, 0.8333, 0.3693], ["N", 1.0, 0.3333, 0.3693], ["H", 0.3333, 1.0, 0.3472], ["H", 0.1667, 0.1667, 0.3472], ["H", 0.3333, 0.5, 0.3472], ["H", 0.5, 0.8333, 0.3472], ["H", 0.6667, 0.6667, 0.3472], ["H", 0.6667, 0.1667, 0.3472], ["H", 0.8333, 0.5, 0.3472], ["H", 0.0, 0.8333, 0.3472], ["H", 1.0, 0.3333, 0.3472], ["Ga", 0.9894, 0.4886, 0.0021], ["Ga", 0.155, 0.8315, 0.9992], ["Ga", 0.9843, 0.9912, 0.0013], ["Ga", 0.1664, 0.3305, 0.0021], ["Ga", 0.3312, 0.6606, 0.0021], ["Ga", 0.3362, 0.1633, 0.0004], ["Ga", 0.4956, 0.4899, 0.0028], ["Ga", 0.6687, 0.8366, 0.9985], ["Ga", 0.4944, 0.9911, 0.001], ["Ga", 0.6712, 0.3324, 0.9994], ["Ga", 0.8308, 0.6597, 0.9994], ["Ga", 0.8446, 0.1833, 0.9976], ["N", 0.1619, 0.6639, 0.0108], ["N", 0.3277, 0.9915, 0.0137], ["N", 0.1631, 0.1586, 0.0116], ["N", 0.3323, 0.4974, 0.0156], ["N", 0.4978, 0.8273, 0.0141], ["N", 0.4986, 0.327, 0.0157], ["N", 0.6634, 0.6646, 0.0113], ["N", 0.8254, 0.0032, 0.0146], ["N", 0.6639, 0.1596, 0.0118], ["N", 0.8297, 0.4994, 0.0159], ["N", 0.9929, 0.8279, 0.0148], ["N", 0.0077, 0.3322, 0.0174], ["Ga", 0.1654, 0.6663, 0.0557], ["Ga", 0.3326, 0.9989, 0.0563], ["Ga", 0.1662, 0.1654, 0.0558], ["Ga", 0.3329, 0.4993, 0.0574], ["Ga", 0.5009, 0.8331, 0.0565], ["Ga", 0.5004, 0.3321, 0.0569], ["Ga", 0.6672, 0.6673, 0.0556], ["Ga", 0.8319, 0.0012, 0.0561], ["Ga", 0.6675, 0.1663, 0.0553], ["Ga", 0.8323, 0.4999, 0.057], ["Ga", 0.999, 0.8323, 0.0566], ["Ga", 0.0002, 0.3322, 0.0578], ["N", 0.0, 0.5, 0.0702], ["N", 0.1667, 0.8333, 0.0702], ["N", 0.0, 0.0, 0.0702], ["N", 0.1667, 0.3333, 0.0702], ["N", 0.3333, 0.6667, 0.0702], ["N", 0.3333, 0.1667, 0.0702], ["N", 0.5, 0.5, 0.0702], ["N", 0.6667, 0.8333, 0.0702], ["N", 0.5, 0.0, 0.0702], ["N", 0.6667, 0.3333, 0.0702], ["N", 0.8333, 0.6667, 0.0702], ["N", 0.8333, 0.1667, 0.0702], ["Ga", 0.0, 0.5, 0.1126], ["Ga", 0.1667, 0.8333, 0.1126], ["Ga", 0.0, 0.0, 0.1126], ["Ga", 0.1667, 0.3333, 0.1126], ["Ga", 0.3333, 0.6667, 0.1126], ["Ga", 0.3333, 0.1667, 0.1126], ["Ga", 0.5, 0.5, 0.1126], ["Ga", 0.6667, 0.8333, 0.1126], ["Ga", 0.5, 0.0, 0.1126], ["Ga", 0.6667, 0.3333, 0.1126], ["Ga", 0.8333, 0.6667, 0.1126], ["Ga", 0.8333, 0.1667, 0.1126], ["N", 0.1667, 0.6667, 0.1265], ["N", 0.3333, 1.0, 0.1265], ["N", 0.1667, 0.1667, 0.1265], ["N", 0.3333, 0.5, 0.1265], ["N", 0.5, 0.8333, 0.1265], ["N", 0.5, 0.3333, 0.1265], ["N", 0.6667, 0.6667, 0.1265], ["N", 0.8333, 1.0, 0.1265], ["N", 0.6667, 0.1667, 0.1265], ["N", 0.8333, 0.5, 0.1265], ["N", 0.0, 0.8333, 0.1265], ["N", 1.0, 0.3333, 0.1265], ["Ga", 0.1667, 0.6667, 0.169], ["Ga", 0.3333, 1.0, 0.169], ["Ga", 0.1667, 0.1667, 0.169], ["Ga", 0.3333, 0.5, 0.169], ["Ga", 0.5, 0.8333, 0.169], ["Ga", 0.5, 0.3333, 0.169], ["Ga", 0.6667, 0.6667, 0.169], ["Ga", 0.8333, 1.0, 0.169], ["Ga", 0.6667, 0.1667, 0.169], ["Ga", 0.8333, 0.5, 0.169], ["Ga", 0.0, 0.8333, 0.169], ["Ga", 1.0, 0.3333, 0.169], ["N", 0.0, 0.5, 0.1828], ["N", 0.1667, 0.8333, 0.1828], ["N", 0.0, 0.0, 0.1828], ["N", 0.1667, 0.3333, 0.1828], ["N", 0.3333, 0.6667, 0.1828], ["N", 0.3333, 0.1667, 0.1828], ["N", 0.5, 0.5, 0.1828], ["N", 0.6667, 0.8333, 0.1828], ["N", 0.5, 0.0, 0.1828], ["N", 0.6667, 0.3333, 0.1828], ["N", 0.8333, 0.6667, 0.1828], ["N", 0.8333, 0.1667, 0.1828], ["Ga", 0.0, 0.5, 0.2253], ["Ga", 0.1667, 0.8333, 0.2253], ["Ga", 0.0, 0.0, 0.2253], ["Ga", 0.1667, 0.3333, 0.2253], ["Ga", 0.3333, 0.6667, 0.2253], ["Ga", 0.3333, 0.1667, 0.2253], ["Ga", 0.5, 0.5, 0.2253], ["Ga", 0.6667, 0.8333, 0.2253], ["Ga", 0.5, 0.0, 0.2253], ["Ga", 0.6667, 0.3333, 0.2253], ["Ga", 0.8333, 0.6667, 0.2253], ["Ga", 0.8333, 0.1667, 0.2253], ["N", 0.1667, 0.6667, 0.2392], ["N", 0.3333, 1.0, 0.2392], ["N", 0.1667, 0.1667, 0.2392], ["N", 0.3333, 0.5, 0.2392], ["N", 0.5, 0.8333, 0.2392], ["N", 0.5, 0.3333, 0.2392], ["N", 0.6667, 0.6667, 0.2392], ["N", 0.8333, 1.0, 0.2392], ["N", 0.6667, 0.1667, 0.2392], ["N", 0.8333, 0.5, 0.2392], ["N", 0.0, 0.8333, 0.2392], ["N", 1.0, 0.3333, 0.2392], ["H", 0.3333, 1.0, 0.2613], ["H", 0.1667, 0.1667, 0.2613], ["H", 0.3333, 0.5, 0.2613], ["H", 0.5, 0.8333, 0.2613], ["H", 0.6667, 0.6667, 0.2613], ["H", 0.6667, 0.1667, 0.2613], ["H", 0.8333, 0.5, 0.2613], ["H", 0.0, 0.8333, 0.2613], ["H", 1.0, 0.3333, 0.2613], ["O", 0.8047, 0.6459, 0.7921], ["Si", 0.4518, 0.8936, 0.6692], ["Al", 0.6861, 0.5334, 0.6739], ["O", 0.0452, 0.6825, 0.7747], ["Al", 0.9602, 0.6072, 0.673], ["Al", 0.001, 0.3464, 0.9475], ["O", 0.4673, 0.1148, 0.7711], ["O", 0.5489, 0.4212, 0.6969], ["O", 0.5473, 0.5863, 0.8038], ["Al", 0.8406, 0.0026, 0.9417], ["Si", 0.0316, 0.0465, 0.8859], ["O", 0.438, 0.7859, 0.9104], ["O", 0.8606, 0.7303, 0.9112], ["O", 0.9808, 0.9809, 0.6537], ["O", 0.3091, 0.8066, 0.8576], ["O", 0.4614, 0.3214, 0.8073], ["O", 0.1761, 0.1517, 0.8244], ["O", 0.0562, 0.6746, 0.7038], ["O", 0.3831, 0.6501, 0.9602], ["Si", 0.7866, 0.5763, 0.9287], ["Al", 0.9714, 0.8434, 0.9413], ["O", 0.6364, 0.6025, 0.8783], ["Si", 0.4354, 0.7881, 0.8741], ["Al", 0.3881, 0.7206, 0.748], ["O", 0.4244, 0.9127, 0.9604], ["O", 0.7962, 0.9997, 0.6912], ["O", 0.1615, 0.3649, 0.6472], ["O", 0.0736, 0.5539, 0.876], ["Si", 0.8478, 0.1671, 0.8904], ["O", 0.4838, 0.6585, 0.7289], ["Si", 0.5228, 0.3478, 0.7277], ["O", 0.921, 0.4211, 0.7396], ["O", 0.7239, 0.7382, 0.8366], ["O", 0.1964, 0.1348, 0.8857], ["Al", 0.8051, 0.7455, 0.8716], ["O", 0.6666, 0.6864, 0.6857], ["Si", 0.9955, 0.4918, 0.9052], ["O", 0.4235, 0.4247, 0.9651], ["O", 0.6383, 0.8672, 0.957], ["O", 0.8945, 0.3679, 0.9727], ["Al", 0.0279, 0.38, 0.6649], ["O", 0.0865, 0.4398, 0.6985], ["O", 0.2228, 0.56, 0.7593], ["Si", 0.4456, 0.4286, 0.787], ["Al", 0.5047, 0.3283, 0.9448], ["O", 0.9961, 0.6537, 0.8301], ["O", 0.8718, 0.2146, 0.6523], ["Al", 0.8156, 0.0239, 0.789], ["O", 0.9734, 0.1504, 0.8774], ["O", 0.378, 0.8465, 0.6364], ["O", 0.4238, 0.4048, 0.8581], ["O", 0.7625, 0.0436, 0.9133], ["O", 0.9876, 0.0998, 0.7811], ["O", 0.2033, 0.572, 0.8178], ["O", 0.6519, 0.3536, 0.9622], ["Si", 0.1477, 0.8471, 0.7812], ["Si", 0.3366, 0.0997, 0.754], ["O", 0.1391, 0.8783, 0.959], ["Si", 0.3329, 0.484, 0.9472], ["O", 0.3814, 0.1133, 0.8527], ["O", 0.2662, 0.8828, 0.8051], ["O", 0.9188, 0.1616, 0.9616], ["O", 0.3911, 0.1894, 0.7245], ["Al", 0.3476, 0.2477, 0.8364], ["Al", 0.3696, 0.9659, 0.8345], ["O", 0.8683, 0.6804, 0.6552], ["O", 0.2251, 0.9258, 0.7489], ["O", 0.1232, 0.9358, 0.6951], ["Al", 0.5583, 0.0328, 0.7803], ["Si", 0.5019, 0.6516, 0.6951], ["O", 0.8358, 0.4308, 0.7958], ["O", 0.767, 0.2201, 0.7018], ["O", 0.6472, 0.4681, 0.6375], ["Al", 0.3447, 0.1233, 0.8899], ["O", 0.4569, 0.2834, 0.9077], ["Si", 0.1134, 0.0863, 0.7932], ["O", 0.1758, 0.3816, 0.9614], ["Al", 0.5337, 0.5886, 0.8456], ["Al", 0.4918, 0.4546, 0.8952], ["O", 0.955, 0.9042, 0.8679], ["Al", 0.1128, 0.5604, 0.7261], ["Si", 0.7568, 0.1087, 0.6779], ["O", 0.6932, 0.847, 0.642], ["O", 0.4961, 0.4288, 0.7542], ["Si", 0.1844, 0.4738, 0.7904], ["O", 0.3738, 0.1525, 0.9612], ["O", 0.3646, 0.4826, 0.9142], ["O", 0.3738, 0.3395, 0.6376], ["O", 0.0287, 0.3489, 0.7878], ["O", 0.2256, 0.0264, 0.6405], ["O", 0.8053, 0.4712, 0.6898], ["O", 0.7467, 0.1355, 0.775], ["Al", 0.2096, 0.8457, 0.7101], ["O", 0.8691, 0.6554, 0.9594], ["O", 0.2438, 0.1531, 0.7701], ["Si", 0.9167, 0.596, 0.7993], ["O", 0.4782, 0.7707, 0.6799], ["O", 0.5477, 0.0407, 0.8212], ["O", 0.4363, 0.6596, 0.8596], ["O", 0.6616, 0.3383, 0.736], ["O", 0.3275, 0.9851, 0.9095], ["O", 0.6037, 0.0365, 0.6619], ["Si", 0.4789, 0.8121, 0.9439], ["Si", 0.6701, 0.0492, 0.8435], ["O", 0.8855, 0.9, 0.9671], ["O", 0.7363, 0.8444, 0.7822], ["O", 0.7549, 0.1842, 0.8653], ["O", 0.3811, 0.5037, 0.6802], ["O", 0.0082, 0.5154, 0.6478], ["O", 0.2962, 0.4184, 0.7915], ["O", 0.2077, 0.2009, 0.6796], ["O", 0.2696, 0.7329, 0.7248], ["O", 0.9288, 0.3143, 0.9096], ["O", 0.7779, 0.0272, 0.8257], ["O", 0.852, 0.4967, 0.9111], ["Al", 0.3146, 0.9837, 0.9455], ["O", 0.3627, 0.9363, 0.6887], ["Si", 0.7175, 0.7186, 0.8012], ["Si", 0.2896, 0.3544, 0.6647], ["Al", 0.7979, 0.8675, 0.6701], ["O", 0.5755, 0.9311, 0.867], ["O", 0.6201, 0.5098, 0.9284], ["Si", 0.7917, 0.3637, 0.7164], ["Si", 0.14, 0.0362, 0.6693], ["Al", 0.8733, 0.3238, 0.7751], ["O", 0.9864, 0.998, 0.9212], ["Al", 0.1401, 0.6413, 0.8431], ["O", 0.4865, 0.8639, 0.7692], ["O", 0.0896, 0.5266, 0.9339], ["O", 0.0588, 0.9171, 0.7921]]}, "structure_after_r2scan": {"lattice_angstrom": [[9.567, 5.524, 0.0], [-9.567, 5.524, 0.0], [0.0, 0.0, 46.114]], "sites_fractional": [["Ga", 0.0047, 0.5102, 0.6068], ["Ga", 0.1797, 0.8592, 0.609], ["Ga", 0.9969, 0.0002, 0.6109], ["Ga", 0.173, 0.3429, 0.6064], ["Ga", 0.3437, 0.6897, 0.6069], ["Ga", 0.3273, 0.1707, 0.6104], ["Ga", 0.5041, 0.4851, 0.6106], ["Ga", 0.6726, 0.8335, 0.6044], ["Ga", 0.4977, 0.9942, 0.6073], ["Ga", 0.6635, 0.3475, 0.6083], ["Ga", 0.8291, 0.6616, 0.613], ["Ga", 0.8381, 0.1739, 0.6096], ["N", 0.1706, 0.6806, 0.5954], ["N", 0.3433, 0.0113, 0.5931], ["N", 0.1607, 0.1685, 0.5951], ["N", 0.342, 0.5149, 0.5963], ["N", 0.5117, 0.8409, 0.5912], ["N", 0.495, 0.3243, 0.5917], ["N", 0.6678, 0.6603, 0.5947], ["N", 0.8405, 0.0112, 0.5944], ["N", 0.6677, 0.1729, 0.5985], ["N", 0.8374, 0.5048, 0.5945], ["N", 0.999, 0.8344, 0.597], ["N", 0.0025, 0.3408, 0.5947], ["Ga", 0.1672, 0.6691, 0.5524], ["Ga", 0.3347, 0.0022, 0.5517], ["Ga", 0.1658, 0.1658, 0.5527], ["Ga", 0.3364, 0.5031, 0.553], ["Ga", 0.5015, 0.8343, 0.5504], ["Ga", 0.4986, 0.3317, 0.5512], ["Ga", 0.6669, 0.664, 0.5528], ["Ga", 0.8358, 0.0025, 0.5523], ["Ga", 0.6666, 0.168, 0.5534], ["Ga", 0.8334, 0.5015, 0.5524], ["Ga", 0.9989, 0.8327, 0.5536], ["Ga", 0.0, 0.3338, 0.5522], ["N", 0.0, 0.5, 0.5382], ["N", 0.1667, 0.8333, 0.5382], ["N", 0.0, 0.0, 0.5382], ["N", 0.1667, 0.3333, 0.5382], ["N", 0.3333, 0.6667, 0.5382], ["N", 0.3333, 0.1667, 0.5382], ["N", 0.5, 0.5, 0.5382], ["N", 0.6667, 0.8333, 0.5382], ["N", 0.5, 0.0, 0.5382], ["N", 0.6667, 0.3333, 0.5382], ["N", 0.8333, 0.6667, 0.5382], ["N", 0.8333, 0.1667, 0.5382], ["Ga", 0.0, 0.5, 0.4958], ["Ga", 0.1667, 0.8333, 0.4958], ["Ga", 0.0, 0.0, 0.4958], ["Ga", 0.1667, 0.3333, 0.4958], ["Ga", 0.3333, 0.6667, 0.4958], ["Ga", 0.3333, 0.1667, 0.4958], ["Ga", 0.5, 0.5, 0.4958], ["Ga", 0.6667, 0.8333, 0.4958], ["Ga", 0.5, 0.0, 0.4958], ["Ga", 0.6667, 0.3333, 0.4958], ["Ga", 0.8333, 0.6667, 0.4958], ["Ga", 0.8333, 0.1667, 0.4958], ["N", 0.1667, 0.6667, 0.4819], ["N", 0.3333, 1.0, 0.4819], ["N", 0.1667, 0.1667, 0.4819], ["N", 0.3333, 0.5, 0.4819], ["N", 0.5, 0.8333, 0.4819], ["N", 0.5, 0.3333, 0.4819], ["N", 0.6667, 0.6667, 0.4819], ["N", 0.8333, 1.0, 0.4819], ["N", 0.6667, 0.1667, 0.4819], ["N", 0.8333, 0.5, 0.4819], ["N", 0.0, 0.8333, 0.4819], ["N", 1.0, 0.3333, 0.4819], ["Ga", 0.1667, 0.6667, 0.4395], ["Ga", 0.3333, 1.0, 0.4395], ["Ga", 0.1667, 0.1667, 0.4395], ["Ga", 0.3333, 0.5, 0.4395], ["Ga", 0.5, 0.8333, 0.4395], ["Ga", 0.5, 0.3333, 0.4395], ["Ga", 0.6667, 0.6667, 0.4395], ["Ga", 0.8333, 1.0, 0.4395], ["Ga", 0.6667, 0.1667, 0.4395], ["Ga", 0.8333, 0.5, 0.4395], ["Ga", 0.0, 0.8333, 0.4395], ["Ga", 1.0, 0.3333, 0.4395], ["N", 0.0, 0.5, 0.4256], ["N", 0.1667, 0.8333, 0.4256], ["N", 0.0, 0.0, 0.4256], ["N", 0.1667, 0.3333, 0.4256], ["N", 0.3333, 0.6667, 0.4256], ["N", 0.3333, 0.1667, 0.4256], ["N", 0.5, 0.5, 0.4256], ["N", 0.6667, 0.8333, 0.4256], ["N", 0.5, 0.0, 0.4256], ["N", 0.6667, 0.3333, 0.4256], ["N", 0.8333, 0.6667, 0.4256], ["N", 0.8333, 0.1667, 0.4256], ["Ga", 0.0, 0.5, 0.3832], ["Ga", 0.1667, 0.8333, 0.3832], ["Ga", 0.0, 0.0, 0.3832], ["Ga", 0.1667, 0.3333, 0.3832], ["Ga", 0.3333, 0.6667, 0.3832], ["Ga", 0.3333, 0.1667, 0.3832], ["Ga", 0.5, 0.5, 0.3832], ["Ga", 0.6667, 0.8333, 0.3832], ["Ga", 0.5, 0.0, 0.3832], ["Ga", 0.6667, 0.3333, 0.3832], ["Ga", 0.8333, 0.6667, 0.3832], ["Ga", 0.8333, 0.1667, 0.3832], ["N", 0.1667, 0.6667, 0.3693], ["N", 0.3333, 1.0, 0.3693], ["N", 0.1667, 0.1667, 0.3693], ["N", 0.3333, 0.5, 0.3693], ["N", 0.5, 0.8333, 0.3693], ["N", 0.5, 0.3333, 0.3693], ["N", 0.6667, 0.6667, 0.3693], ["N", 0.8333, 1.0, 0.3693], ["N", 0.6667, 0.1667, 0.3693], ["N", 0.8333, 0.5, 0.3693], ["N", 0.0, 0.8333, 0.3693], ["N", 1.0, 0.3333, 0.3693], ["H", 0.3333, 1.0, 0.3472], ["H", 0.1667, 0.1667, 0.3472], ["H", 0.3333, 0.5, 0.3472], ["H", 0.5, 0.8333, 0.3472], ["H", 0.6667, 0.6667, 0.3472], ["H", 0.6667, 0.1667, 0.3472], ["H", 0.8333, 0.5, 0.3472], ["H", 0.0, 0.8333, 0.3472], ["H", 1.0, 0.3333, 0.3472], ["Ga", 0.9896, 0.4887, 0.0016], ["Ga", 0.1553, 0.8315, 0.9987], ["Ga", 0.9843, 0.9908, 0.0008], ["Ga", 0.1666, 0.3306, 0.0016], ["Ga", 0.332, 0.6608, 0.0017], ["Ga", 0.3361, 0.1633, 0.9998], ["Ga", 0.4958, 0.4899, 0.0025], ["Ga", 0.669, 0.8369, 0.9981], ["Ga", 0.4947, 0.9913, 0.0006], ["Ga", 0.6707, 0.3313, 0.9989], ["Ga", 0.8312, 0.6599, 0.9989], ["Ga", 0.8454, 0.1835, 0.9971], ["N", 0.1626, 0.6641, 0.0107], ["N", 0.3282, 0.9918, 0.0135], ["N", 0.1632, 0.1587, 0.0115], ["N", 0.3325, 0.4974, 0.0154], ["N", 0.498, 0.8275, 0.0139], ["N", 0.4985, 0.3269, 0.0154], ["N", 0.664, 0.6649, 0.0111], ["N", 0.826, 0.0027, 0.0144], ["N", 0.6647, 0.1594, 0.0118], ["N", 0.8295, 0.4991, 0.0155], ["N", 0.9934, 0.8277, 0.0146], ["N", 0.0084, 0.3324, 0.0172], ["Ga", 0.1654, 0.6663, 0.0555], ["Ga", 0.3327, 0.999, 0.0561], ["Ga", 0.166, 0.1654, 0.0556], ["Ga", 0.3327, 0.4992, 0.0572], ["Ga", 0.5009, 0.8332, 0.0563], ["Ga", 0.5004, 0.3321, 0.0567], ["Ga", 0.6673, 0.6674, 0.0554], ["Ga", 0.8318, 0.0011, 0.0559], ["Ga", 0.6675, 0.1661, 0.0551], ["Ga", 0.8321, 0.4999, 0.0567], ["Ga", 0.999, 0.8322, 0.0564], ["Ga", 0.0003, 0.3322, 0.0576], ["N", 0.0, 0.5, 0.0702], ["N", 0.1667, 0.8333, 0.0702], ["N", 0.0, 0.0, 0.0702], ["N", 0.1667, 0.3333, 0.0702], ["N", 0.3333, 0.6667, 0.0702], ["N", 0.3333, 0.1667, 0.0702], ["N", 0.5, 0.5, 0.0702], ["N", 0.6667, 0.8333, 0.0702], ["N", 0.5, 0.0, 0.0702], ["N", 0.6667, 0.3333, 0.0702], ["N", 0.8333, 0.6667, 0.0702], ["N", 0.8333, 0.1667, 0.0702], ["Ga", 0.0, 0.5, 0.1126], ["Ga", 0.1667, 0.8333, 0.1126], ["Ga", 0.0, 0.0, 0.1126], ["Ga", 0.1667, 0.3333, 0.1126], ["Ga", 0.3333, 0.6667, 0.1126], ["Ga", 0.3333, 0.1667, 0.1126], ["Ga", 0.5, 0.5, 0.1126], ["Ga", 0.6667, 0.8333, 0.1126], ["Ga", 0.5, 0.0, 0.1126], ["Ga", 0.6667, 0.3333, 0.1126], ["Ga", 0.8333, 0.6667, 0.1126], ["Ga", 0.8333, 0.1667, 0.1126], ["N", 0.1667, 0.6667, 0.1265], ["N", 0.3333, 1.0, 0.1265], ["N", 0.1667, 0.1667, 0.1265], ["N", 0.3333, 0.5, 0.1265], ["N", 0.5, 0.8333, 0.1265], ["N", 0.5, 0.3333, 0.1265], ["N", 0.6667, 0.6667, 0.1265], ["N", 0.8333, 1.0, 0.1265], ["N", 0.6667, 0.1667, 0.1265], ["N", 0.8333, 0.5, 0.1265], ["N", 0.0, 0.8333, 0.1265], ["N", 1.0, 0.3333, 0.1265], ["Ga", 0.1667, 0.6667, 0.169], ["Ga", 0.3333, 1.0, 0.169], ["Ga", 0.1667, 0.1667, 0.169], ["Ga", 0.3333, 0.5, 0.169], ["Ga", 0.5, 0.8333, 0.169], ["Ga", 0.5, 0.3333, 0.169], ["Ga", 0.6667, 0.6667, 0.169], ["Ga", 0.8333, 1.0, 0.169], ["Ga", 0.6667, 0.1667, 0.169], ["Ga", 0.8333, 0.5, 0.169], ["Ga", 0.0, 0.8333, 0.169], ["Ga", 1.0, 0.3333, 0.169], ["N", 0.0, 0.5, 0.1828], ["N", 0.1667, 0.8333, 0.1828], ["N", 0.0, 0.0, 0.1828], ["N", 0.1667, 0.3333, 0.1828], ["N", 0.3333, 0.6667, 0.1828], ["N", 0.3333, 0.1667, 0.1828], ["N", 0.5, 0.5, 0.1828], ["N", 0.6667, 0.8333, 0.1828], ["N", 0.5, 0.0, 0.1828], ["N", 0.6667, 0.3333, 0.1828], ["N", 0.8333, 0.6667, 0.1828], ["N", 0.8333, 0.1667, 0.1828], ["Ga", 0.0, 0.5, 0.2253], ["Ga", 0.1667, 0.8333, 0.2253], ["Ga", 0.0, 0.0, 0.2253], ["Ga", 0.1667, 0.3333, 0.2253], ["Ga", 0.3333, 0.6667, 0.2253], ["Ga", 0.3333, 0.1667, 0.2253], ["Ga", 0.5, 0.5, 0.2253], ["Ga", 0.6667, 0.8333, 0.2253], ["Ga", 0.5, 0.0, 0.2253], ["Ga", 0.6667, 0.3333, 0.2253], ["Ga", 0.8333, 0.6667, 0.2253], ["Ga", 0.8333, 0.1667, 0.2253], ["N", 0.1667, 0.6667, 0.2392], ["N", 0.3333, 1.0, 0.2392], ["N", 0.1667, 0.1667, 0.2392], ["N", 0.3333, 0.5, 0.2392], ["N", 0.5, 0.8333, 0.2392], ["N", 0.5, 0.3333, 0.2392], ["N", 0.6667, 0.6667, 0.2392], ["N", 0.8333, 1.0, 0.2392], ["N", 0.6667, 0.1667, 0.2392], ["N", 0.8333, 0.5, 0.2392], ["N", 0.0, 0.8333, 0.2392], ["N", 1.0, 0.3333, 0.2392], ["H", 0.3333, 1.0, 0.2613], ["H", 0.1667, 0.1667, 0.2613], ["H", 0.3333, 0.5, 0.2613], ["H", 0.5, 0.8333, 0.2613], ["H", 0.6667, 0.6667, 0.2613], ["H", 0.6667, 0.1667, 0.2613], ["H", 0.8333, 0.5, 0.2613], ["H", 0.0, 0.8333, 0.2613], ["H", 1.0, 0.3333, 0.2613], ["O", 0.8031, 0.6433, 0.7919], ["Si", 0.4489, 0.8898, 0.6692], ["Al", 0.6827, 0.529, 0.6741], ["O", 0.0424, 0.6791, 0.7745], ["Al", 0.9571, 0.6031, 0.6731], ["Al", 0.0028, 0.346, 0.9469], ["O", 0.4643, 0.1109, 0.7705], ["O", 0.5448, 0.4161, 0.6966], ["O", 0.5463, 0.5826, 0.8036], ["Al", 0.8411, 0.003, 0.9412], ["Si", 0.029, 0.0439, 0.8852], ["O", 0.4386, 0.7859, 0.9102], ["O", 0.8612, 0.7288, 0.9104], ["O", 0.9783, 0.9777, 0.6536], ["O", 0.3091, 0.8049, 0.8573], ["O", 0.4571, 0.3163, 0.8065], ["O", 0.1733, 0.1496, 0.8238], ["O", 0.0524, 0.6702, 0.7039], ["O", 0.3836, 0.65, 0.9598], ["Si", 0.7886, 0.5755, 0.9278], ["Al", 0.9697, 0.8421, 0.9408], ["O", 0.6374, 0.5979, 0.8778], ["Si", 0.4356, 0.787, 0.8737], ["Al", 0.3844, 0.7175, 0.7479], ["O", 0.4243, 0.9129, 0.96], ["O", 0.7928, 0.9963, 0.6909], ["O", 0.1584, 0.3615, 0.6471], ["O", 0.0765, 0.5523, 0.8753], ["Si", 0.8465, 0.1663, 0.89], ["O", 0.4807, 0.6553, 0.7288], ["Si", 0.5186, 0.3432, 0.7275], ["O", 0.9175, 0.4175, 0.7395], ["O", 0.7225, 0.7367, 0.8363], ["O", 0.1939, 0.1322, 0.8853], ["Al", 0.8045, 0.7432, 0.8711], ["O", 0.6641, 0.6825, 0.6857], ["Si", 0.9988, 0.4913, 0.9046], ["O", 0.4275, 0.427, 0.9646], ["O", 0.6381, 0.8673, 0.9567], ["O", 0.8976, 0.3696, 0.972], ["Al", 0.0251, 0.3766, 0.6651], ["O", 0.0828, 0.4353, 0.6985], ["O", 0.2185, 0.5573, 0.759], ["Si", 0.4432, 0.4258, 0.7867], ["Al", 0.5043, 0.3255, 0.9441], ["O", 0.9948, 0.651, 0.8299], ["O", 0.8691, 0.2115, 0.6521], ["Al", 0.8128, 0.0207, 0.7886], ["O", 0.9702, 0.1472, 0.8767], ["O", 0.3749, 0.8427, 0.6365], ["O", 0.4224, 0.4022, 0.8576], ["O", 0.7618, 0.0444, 0.9132], ["O", 0.9843, 0.096, 0.7803], ["O", 0.2028, 0.5712, 0.8172], ["O", 0.6473, 0.3403, 0.9614], ["Si", 0.1447, 0.8437, 0.7811], ["Si", 0.333, 0.095, 0.7536], ["O", 0.138, 0.8763, 0.9585], ["Si", 0.335, 0.4843, 0.9467], ["O", 0.378, 0.1107, 0.8522], ["O", 0.2635, 0.8802, 0.805], ["O", 0.9205, 0.1616, 0.9613], ["O", 0.3873, 0.1847, 0.7241], ["Al", 0.3447, 0.2453, 0.8358], ["Al", 0.3676, 0.9637, 0.8343], ["O", 0.8667, 0.6758, 0.6547], ["O", 0.2218, 0.9209, 0.7487], ["O", 0.12, 0.9309, 0.6948], ["Al", 0.5553, 0.0297, 0.7801], ["Si", 0.4999, 0.6485, 0.6951], ["O", 0.8333, 0.4278, 0.7956], ["O", 0.7635, 0.2167, 0.7015], ["O", 0.6425, 0.4637, 0.6377], ["Al", 0.3416, 0.1201, 0.8894], ["O", 0.4548, 0.2796, 0.9072], ["Si", 0.1098, 0.0826, 0.7927], ["O", 0.1779, 0.381, 0.9609], ["Al", 0.5336, 0.5859, 0.8454], ["Al", 0.492, 0.4506, 0.8945], ["O", 0.9532, 0.9021, 0.8671], ["Al", 0.1101, 0.5566, 0.7261], ["Si", 0.7539, 0.1056, 0.6777], ["O", 0.6918, 0.8397, 0.6418], ["O", 0.4927, 0.4256, 0.7538], ["Si", 0.1818, 0.4714, 0.7901], ["O", 0.3689, 0.151, 0.9605], ["O", 0.3673, 0.4822, 0.9139], ["O", 0.3693, 0.3357, 0.6372], ["O", 0.0264, 0.3459, 0.7876], ["O", 0.2219, 0.023, 0.6402], ["O", 0.8019, 0.4666, 0.6895], ["O", 0.744, 0.1329, 0.7747], ["Al", 0.2066, 0.8412, 0.7102], ["O", 0.8675, 0.6543, 0.9589], ["O", 0.2394, 0.1481, 0.7694], ["Si", 0.9148, 0.593, 0.7992], ["O", 0.4769, 0.7674, 0.6795], ["O", 0.5454, 0.0387, 0.8209], ["O", 0.438, 0.6587, 0.8596], ["O", 0.6574, 0.3337, 0.7357], ["O", 0.3256, 0.9824, 0.9089], ["O", 0.6011, 0.0327, 0.6614], ["Si", 0.4789, 0.8124, 0.9436], ["Si", 0.6688, 0.0484, 0.8431], ["O", 0.8859, 0.9001, 0.9667], ["O", 0.7337, 0.841, 0.7817], ["O", 0.7535, 0.1839, 0.8649], ["O", 0.3795, 0.5015, 0.6796], ["O", 0.0057, 0.5118, 0.6477], ["O", 0.2946, 0.417, 0.791], ["O", 0.205, 0.1973, 0.6794], ["O", 0.2685, 0.7287, 0.7238], ["O", 0.9313, 0.3139, 0.909], ["O", 0.7757, 0.0256, 0.8251], ["O", 0.8558, 0.4968, 0.9106], ["Al", 0.3131, 0.9828, 0.9449], ["O", 0.3597, 0.9333, 0.6885], ["Si", 0.7157, 0.716, 0.801], ["Si", 0.2868, 0.351, 0.6647], ["Al", 0.7954, 0.8639, 0.6703], ["O", 0.5759, 0.9302, 0.8668], ["O", 0.6222, 0.505, 0.9277], ["Si", 0.7882, 0.3601, 0.7164], ["Si", 0.1372, 0.0324, 0.6692], ["Al", 0.871, 0.3206, 0.7751], ["O", 0.9833, 0.995, 0.9204], ["Al", 0.1405, 0.6402, 0.8426], ["O", 0.4834, 0.8612, 0.7688], ["O", 0.0934, 0.526, 0.9332], ["O", 0.0556, 0.9136, 0.7918]]}, "definitions": "The barrier for holes is the channel's valence edge less the insulator's, and that for electrons is the insulator's conduction edge less the channel's. By our own rule, the glass's valence edge passes over one filled level for every 20 anions, which in oxides usually puts it 0.2 to 0.7 eV under the highest, and with nitrogen can put it further. Its conduction edge passes over up to as many empty levels that are spread over fewer than ten atoms.", "run_times": ["r²SCAN and HSE06 on the channel's crystal (4 atoms): 11 s on 16 vCPUs (Intel Xeon).", "melt, quench and vibrations of the glass with PET-MAD, 6 runs (121 atoms): 1,973 to 2,787 s each on 4 vCPUs (AMD EPYC).", "r²SCAN relaxation of the glass in the DFT code, 6 runs (121 atoms): 88 to 274 s each on 16 vCPUs (AMD EPYC).", "levels of the glass in the DFT code, once with HSE06 and twice with dielectric-dependent PBE0, 6 runs (121 atoms): 221 to 248 s each on 16 vCPUs (AMD EPYC).", "melt and quench of the insulator on the channel with PET-MAD, 10 runs (298 atoms): 696 to 2,101 s each on 16 vCPUs (AMD EPYC, Intel Xeon).", "r²SCAN relaxation of the stack in the DFT code, 10 runs (388 atoms): 343 to 604 s each on 16 vCPUs (AMD EPYC, Intel Xeon)."]}